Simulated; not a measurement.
{"formula": "Pa3TeBr7", "space_group": "P3m1", "property": "magnetic ground state among collinear orders", "method": {"name": "r²SCAN+rVV10", "program": "dft", "known_error": "On compounds of Ce, Yb and the actinides in our tests, it told rightly whether a magnet has a net moment or is an antiferromagnet in 29 of 41, and gave moments to 30 of 43 that have no magnetic order. Its competing phases and elements may have used any of our builds. Put on one zero, their energies agreed within 0.13 meV per atom in nine of ten, but about one magnetic run in fifty ended in another state."}, "notes": ["The moments are spins alone, and a site's is that within a sphere whose radius is about 0.4 of its atom's shortest bond.", "The values with spin–orbit coupling rest on a further run, with no atom moved and the spins started along c. All the others leave it out.", "Few compounds of Pa have been made, so a missing competing phase is likelier than usual.", "A partly filled 5f shell has several states in r²SCAN, and a calculation can end in one that is up to 0.1 eV per atom above the lowest, with another gap and another ranking of the magnetic orders.", "The moments on protactinium are the spins alone, without the orbital moment, which opposes the spin and is usually as large or larger. The real moments on protactinium, and their order, may be quite different, or they may vanish.", "r²SCAN puts the filled 5f levels of protactinium too high and the empty ones too low, so the real gap may be much wider than r²SCAN's, as it was by 1.5 to 2 eV in our tests of three dioxides.", "With spin–orbit coupling a gap in r²SCAN+rVV10 is usually too narrow, so it needn't be nearer the real one than the gap without."], "caution": "Some of these results are doubtful; see the notes after them.", "structure": {"cell": {"a": 7.812, "c": 6.828}, "sites": [["Pa", "3d", 0.1696, 0.8304, 0], ["Te", "1a", 0, 0, 0.2921], ["Br", "1b", "1/3", "2/3", 0.7052], ["Br", "3d", 0.5059, 0.4941, 0.256], ["Br", "3d", 0.8266, 0.1734, 0.7483]], "relaxed_in": "r²SCAN+rVV10", "starting_structure": "a calculated one from the Alexandria database"}, "values": {"magnetic_order": "ferromagnetic", "kind_of_order_is_decided_in_this_method": false, "net_moment_μB_per_formula_unit": 6.0, "magnetisation_T": 0.19, "site_moments_μB": {"Pa": 1.34, "Te": -0.04}, "with_spin_orbit": {"sizes_of_spin_moments_μB": {"Pa": 1.26}, "net_spin_moment_μB_per_formula_unit": 5.84}, "without_it_on_the_same_k_points": {"sizes_of_spin_moments_μB": {"Pa": 1.34}, "net_spin_moment_μB_per_formula_unit": 6.0}, "list_of_orders": [{"order": "parallel spins", "energy_meV_per_magnetic_atom": 0}, {"order": "spins opposed in none of the Pa–Pa pairs at 3.84 Å, none at 3.97 Å and all at 6.83 Å", "energy_meV_per_magnetic_atom": 0.8}, {"order": "spins opposed in 2/3 of the Pa–Pa pairs at 3.84 Å, none at 3.97 Å and none at 6.83 Å (0.4 to 1.3 μB on Pa)", "energy_meV_per_magnetic_atom": 126}, {"order": "spins opposed in 2/3 of the Pa–Pa pairs at 3.84 Å, none at 3.97 Å and all at 6.83 Å (0.4 to 1.3 μB on Pa)", "energy_meV_per_magnetic_atom": 126}]}, "ground_state": {"method": "r²SCAN+rVV10", "program": "dft", "energy_above_hull_meV_per_atom": 85}, "notes_on_the_results": {"notes": ["By their coarse meshes of k-points, the list's energies can be several meV off.", "The magnetic order is undecided, since the lowest states are too close to rank with confidence. One of them has opposed spins and no net moment, and the values are for another.", "This is the lowest state found from 14 collinear starts. The list's distances and energies, per Pa, are from rougher runs with fewer k-points, on the structure relaxed from parallel spins. With the full k-points, and relaxed only where that promised a gain, the best other state lies 0.8 meV per Pa higher. The list leaves out further states, from +134 up."]}}